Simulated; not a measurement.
{"formula": "Pt8In2P", "space_group": "P4/mmm", "property": "electric field gradients and quadrupole couplings", "method": {"name": "r²SCAN", "program": "dft", "known_error": "In our tests on 74 crystals, 83 quadrupole couplings of various elements lay typically 10% from the measured ones, and within 25% four times in five, though small ones can be far off."}, "notes": ["The gradients are for atoms at rest. Vzz is the tensor's principal value of largest size. A coupling is the size of eQVzz/h, for the isotope's tabulated quadrupole moment Q (Stone, IAEA, INDC(NDS)-0833, 2021). A site's number counts its element's sites in the structure's order.", "Spin–orbit coupling is left out, which can move the gradients at and beside Pt and In. In our tests it moved some heavy elements' by next to nothing, and Bi's in Bi₂Se₃ by over half."], "caution": "Some of these results are doubtful; see the notes after them.", "values": {"sites": {"Pt1": {"Vzz_1e21_V_per_m2": null}, "Pt2": {"Vzz_1e21_V_per_m2": null}, "Pt3": {"Vzz_1e21_V_per_m2": null}, "In": {"Vzz_1e21_V_per_m2": 0.92, "asymmetry": 0.0, "Vzz_axis": "along c", "isotope": "115In", "quadrupole_coupling_size_MHz": 17.1, "highest_NQR_line_MHz": 2.86}, "P": {"Vzz_1e21_V_per_m2": 0.97, "asymmetry": 0.0}}}, "structure": {"cell": {"a": 3.97, "c": 11.106}, "sites": [["Pt", "2e", 0, 0.5, 0.5], ["Pt", "2g", 0, 0, 0.3169], ["Pt", "4i", 0, 0.5, 0.1281], ["In", "2h", 0.5, 0.5, 0.316], ["P", "1a", 0, 0, 0]], "relaxed_in": "r²SCAN", "starting_structure": "a calculated one, made by putting other elements into a structure from the Materials Project or the Crystallography Open Database and relaxing it with the learned potential PET-OMat"}, "ground_state": {"method": "r²SCAN", "program": "dft", "energy_above_hull_meV_per_atom": 0, "magnetic_order": "none"}, "notes_on_the_results": {"notes": ["In 10²¹ V/m², Vzz comes out as −10.6 (asymmetry 0.07) at Pt1, −9.73 (asymmetry 0.00) at Pt2 and −3.16 (asymmetry 0.61) at Pt3. That isn't given as a value, since it's what is left of large parts that cancel, on which our codes have disagreed.", "By Löwdin's projections, In's p orbital along the axis of Vzz holds 0.76 electrons, and the two across it 0.73 each on average. These counts move charge from anions to cations, so they compare only between sites with like neighbours, and to about 0.03 electron. In our tests an imbalance of under 0.2 electron followed the gradient poorly.", "At P, a coarser mesh of k-points may change the gradient by up to a quarter, or by 0.04 × 10²¹ V/m² where it is small."]}, "run_times": {"this_property": ["r²SCAN single point with electric field gradients (11 atoms, 1,024 k-points): 11 s on 16 vCPUs (AMD EPYC).", "r²SCAN single point with electric field gradients (11 atoms, 486 k-points): 20 s on 4 vCPUs (AMD EPYC).", "r²SCAN single point (11 atoms, 486 k-points): 30 s on 4 vCPUs (AMD EPYC).", "Together these used 6.3 vCPU-minutes."]}}